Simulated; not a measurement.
{"material": "Os on BeTe(001)", "family": "semiconductors under one contact", "design": {"semiconductor": "BeTe", "face": "(001)", "contact": "Os"}, "name": "Os on BeTe(001)", "semiconductor": "BeTe", "semiconductor_face": "(001)", "contact": "Os", "contact_structure": "hcp", "contact_space_group": "P6_3/mmc", "spin": "none, so any magnetic order is left out", "terminating_element": null, "segregated_element": null, "method": "Periodic cells of alternating semiconductor and contact, each with two interfaces and its own orientation of the contact, which takes the strain. The learned potential PET-MAD chose each cell's endings and arrangement. Our DFT code then relaxed all but the semiconductor's middle in r²SCAN (PAW, 480 eV). A barrier joins r²SCAN's Fermi level to the bulk's HSE06 band edges through the electrostatic potential in that middle, with spin–orbit coupling in the valence edge. It and the interface energy are means of the cell's two interfaces. The interface energy is against the bulk semiconductor and the strained contact, whose strain energy is the learned potential's, at the chemical potentials given, which are in the middle of any range that is left free, and against the pure element for any added atoms. That with no reservoir has each cell at the potentials that favour it least, of those that the two crystals allow. A relaxation has settled once its forces are under 0.12 eV/Å and the next step promises under 0.03 eV, or once they are under 0.35 eV/Å and two steps have gained under 0.03 eV.", "check_against_measurements": {"summary": "The calculated electron barriers were compared with 84 published values, for cleanly laid metals and a few silicides on 16 semiconductors, and their difference between two semiconductors under one contact was 0.42 eV off (root mean square), or 0.38 eV without two partly finished cases. Diamond, SiC, GaN and ZnO were then set aside, as their barriers had been 0.6 to 1.2 eV off in separate checks of changing the contact, and on the other eleven it was 0.30 eV off, against 0.58 eV for predicting none, with barriers that were 0.16 eV too low on average, and nearly 0.4 eV on ZnS, ZnTe and CdTe. The difference between two contacts on one III–V crystal was worse than predicting none, and so was that between two nitrides or other such compounds on Si or Ge. On Ge, counting a later comparison, six of the seven contacts that were calculated under 0.35 eV measure 0.49 to 0.60. The ordered alloys, InAs, GaSb, AlSb, AlP, BP, BAs, BeTe, CdSe, the polar faces of CdS, compound contacts on any of these but Si and Ge, hole barriers, interface energies and the effect of changing the face are unchecked.", "properties": {"electron barrier": {"bar": "missed, with an error in a change of 0.42 eV, against a bar of 0.40 and 1.50 for predicting no change, once two partly finished cases are counted", "least_change_taken_as_resolved": "0.45 eV"}}, "failed": {"a barrier's change between two contacts on one III–V crystal": "an error in a change of 0.22 eV, against a bar of 0.40 and 0.17 for predicting no change", "a barrier's change between two nitrides or other such compounds on Si or Ge": "an error in a change of 0.36 eV, against a bar of 0.40 and 0.26 for predicting no change"}}, "notes": ["every interface is clean and at 0 K; the search lets the outer 3 to 4 Å of each crystal mix, which for a reactive metal can take up most or all of the contact, as that may be only 11 Å thick", "the search is short and can miss the lowest arrangement, and the barriers have no image lowering or band bending", "the k-mesh is shifted to leave out the zone's centre, so states at a band's very edge aren't sampled; a negative barrier means that the Fermi level lies in the band, and its size is rough", "VASP supplied the band edges' small steps from the k-mesh to the true extrema, and the spin–orbit shift"], "caution": "Some of these results are doubtful; see the notes after them.", "electron_barrier_eV": 2.2, "hole_barrier_eV": 0.2, "hse06_band_gap_eV": 2.41, "interface_energy_J_per_m2": 2.39, "interface_energy_with_no_reservoir_J_per_m2": 2.66, "values_are": "means over the cells", "cells_without_a_result": 0, "barrier_standard_error_eV": 0.24, "barrier_standard_error_is": "from the difference between a cell's two interfaces", "chemical_potentials_against_the_elements_eV": {"Be": -0.47, "Te": -0.47, "Os": 0.0}, "cells": [{"contact_face": "(0001)", "contact_strains_percent": [3.4, -0.5], "area_angstrom2": 80.1, "formula": "Be39Os96Te45", "electron_barrier_eV": 1.9, "hole_barrier_eV": 0.51, "interface_energy_J_per_m2": 2.3, "rough_electron_barriers_at_the_semiconductors_upper_and_lower_faces_from_the_field_in_its_middle_eV": [1.23, 2.56], "k_mesh": [6, 2, 1], "largest_force_eV_per_angstrom": 0.136, "relaxation_settled": true, "thickest_mixed_layer_angstrom": 0.0, "contact_atoms": 96, "contact_atoms_over_3.6_angstrom_from_the_semiconductors": 74, "structure_from_the_learned_potential": {"lattice_angstrom": [[4.002, 4.002, 0.0], [-12.007, 8.005, 0.0], [3.904, -3.551, 42.324]], "species": ["Os", "Os", "Os", "Os", "Os", "Os", "Os", "Os", "Os", "Os", "Os", "Os", "Os", "Os", "Os", "Os", "Os", "Os", "Os", "Os", "Os", "Os", "Os", "Os", "Be", "Te", "Te", "Te", "Te", "Te", "Be", "Be", "Be", "Te", "Te", "Te", "Te", "Te", "Be", "Be", "Be", "Be", "Be", "Te", "Te", "Te", "Te", "Te", "Be", "Be", "Be", "Be", "Be", "Te", "Te", "Te", "Te", "Te", "Be", "Be", "Be", "Be", "Be", "Te", "Te", "Te", "Te", "Te", "Be", "Be", "Be", "Be", "Be", "Te", "Te", "Te", "Te", "Te", "Be", "Be", "Be", "Be", "Be", "Te", "Te", "Te", "Te", "Te", "Be", "Be", "Be", "Be", "Be", "Te", "Te", "Te", "Te", "Te", "Be", "Be", "Be", "Be", "Be", "Te", "Te", "Te", "Te", "Te", "Os", "Os", "Os", "Os", "Os", "Os", "Os", "Os", "Os", "Os", "Os", "Os", "Os", "Os", "Os", "Os", "Os", "Os", "Os", "Os", "Os", "Os", "Os", "Os", "Os", "Os", "Os", "Os", "Os", "Os", "Os", "Os", "Os", "Os", "Os", "Os", "Os", "Os", "Os", "Os", "Os", "Os", "Os", "Os", "Os", "Os", "Os", "Os", "Os", "Os", "Os", "Os", "Os", "Os", "Os", "Os", "Os", "Os", "Os", "Os", "Os", "Os", "Os", "Os", "Os", "Os", "Os", "Os", "Os", "Os", "Os", "Os"], "cartesian_positions_angstrom": [[-7.277, 5.084, -15.762], [-1.961, 3.767, -15.752], [-7.962, 7.74, -15.742], [-2.609, 6.425, -15.754], [-4.611, 4.424, -15.747], [-5.948, 9.758, -15.726], [0.727, 3.074, -15.714], [-5.282, 7.088, -15.742], [0.066, 5.752, -15.721], [-8.61, 10.437, -15.704], [-10.648, 8.404, -15.674], [-1.263, 1.066, -15.681], [-2.139, 7.957, -13.71], [-0.832, 2.672, -13.672], [-7.506, 9.269, -13.673], [-1.473, 5.322, -13.655], [1.176, 4.603, -13.64], [-3.51, 3.298, -13.645], [-9.442, 7.271, -13.639], [1.807, 1.952, -13.618], [-6.843, 6.621, -13.647], [-4.106, 5.95, -13.659], [-4.795, 8.664, -13.639], [3.862, 3.955, -13.462], [-5.345, 7.214, -11.934], [0.054, 5.764, -11.5], [0.162, 1.777, -11.435], [-8.227, 6.041, -11.431], [-7.97, 10.204, -11.265], [-4.037, 5.526, -11.026], [2.069, 2.049, -9.766], [-6.087, 10.106, -9.678], [-2.184, 5.953, -9.48], [-6.022, 7.997, -8.588], [1.985, 4.075, -8.55], [-1.956, 3.844, -8.492], [-6.018, 4.075, -8.507], [-9.99, 8.079, -8.396], [-3.991, 3.976, -7.106], [-4.016, 8.007, -7.117], [0.008, 3.994, -7.09], [3.918, 4.016, -7.067], [-7.924, 8.031, -7.058], [0.0, 2.0, -5.639], [-8.002, 6.009, -5.665], [-7.997, 10.022, -5.643], [0.004, 5.992, -5.648], [-4.012, 6.001, -5.667], [-6.004, 10.006, -4.245], [-2.001, 6.004, -4.245], [-6.004, 6.004, -4.245], [2.001, 2.001, -4.245], [-2.001, 2.001, -4.245], [-10.006, 8.005, -2.83], [-2.001, 8.005, -2.83], [-6.004, 8.005, -2.83], [2.001, 4.002, -2.83], [-2.001, 4.002, -2.83], [-4.002, 8.005, -1.415], [0.0, 4.002, -1.415], [-4.002, 4.002, -1.415], [-8.005, 8.005, -1.415], [4.002, 4.002, -1.415], [-8.005, 6.004, 0.0], [0.0, 6.004, 0.0], [-4.002, 6.004, 0.0], [-8.005, 10.006, 0.0], [0.0, 2.001, 0.0], [-2.001, 6.004, 1.415], [2.001, 2.001, 1.415], [-2.001, 2.001, 1.415], [-6.004, 6.004, 1.415], [-6.004, 10.006, 1.415], [-2.001, 8.005, 2.83], [2.001, 4.002, 2.83], [-2.001, 4.002, 2.83], [-6.004, 8.005, 2.83], [-10.006, 8.005, 2.83], [0.0, 4.002, 4.245], [-8.005, 8.005, 4.245], [4.002, 4.002, 4.245], [-4.002, 4.002, 4.245], [-4.002, 8.005, 4.245], [-0.018, 6.0, 5.658], [-8.002, 10.008, 5.67], [-0.003, 2.003, 5.679], [-3.996, 6.005, 5.662], [-8.004, 5.997, 5.668], [-5.994, 6.005, 7.059], [-2.031, 1.994, 7.06], [-6.002, 9.995, 7.08], [2.009, 2.018, 7.088], [-2.007, 6.006, 7.081], [-9.976, 8.001, 8.48], [-2.063, 3.989, 8.493], [1.968, 4.037, 8.525], [-5.978, 4.018, 8.506], [-5.988, 7.968, 8.516], [-11.975, 8.041, 9.881], [-3.965, 7.995, 9.88], [-0.106, 3.991, 9.898], [-7.988, 7.978, 9.963], [-4.014, 3.989, 10.002], [-7.967, 10.038, 11.162], [-0.208, 5.957, 11.316], [0.074, 2.046, 11.39], [-7.997, 5.908, 11.412], [-3.856, 6.042, 11.422], [-2.017, 6.204, 13.532], [-8.081, 10.212, 13.738], [-5.386, 9.57, 13.727], [1.27, 2.845, 13.748], [-0.713, 0.897, 13.751], [-6.727, 4.919, 13.725], [0.675, 5.57, 13.746], [-7.382, 7.551, 13.757], [-4.034, 4.226, 13.732], [-4.778, 6.898, 13.749], [-1.4, 3.512, 13.743], [-10.057, 8.231, 13.783], [-0.937, 5.101, 15.76], [-1.607, 7.727, 15.758], [-3.571, 5.778, 15.767], [-4.262, 8.439, 15.785], [-6.935, 9.092, 15.812], [-11.608, 7.751, 15.816], [1.75, 4.409, 15.819], [-9.601, 9.764, 15.826], [-8.937, 7.09, 15.819], [-6.279, 6.418, 15.812], [-0.261, 2.422, 15.819], [-2.927, 3.1, 15.806], [-8.05, 10.208, 17.99], [-5.381, 9.539, 17.982], [-10.051, 8.203, 17.992], [-7.384, 7.536, 17.988], [-4.71, 6.876, 17.962], [-2.047, 6.208, 17.96], [0.611, 5.54, 17.965], [-6.714, 4.86, 17.971], [-4.058, 4.212, 17.956], [-1.379, 3.55, 17.971], [1.286, 2.87, 17.99], [-0.712, 0.869, 17.986], [-6.928, 9.084, 20.131], [-4.262, 8.418, 20.123], [-8.93, 7.084, 20.133], [-6.261, 6.417, 20.124], [-3.598, 5.754, 20.118], [-0.932, 5.091, 20.118], [1.737, 4.423, 20.121], [-5.597, 3.751, 20.119], [-2.934, 3.09, 20.11], [-0.265, 2.421, 20.123], [-9.599, 9.754, 20.13], [-11.599, 7.754, 20.131], [-8.046, 10.203, 22.278], [-5.38, 9.537, 22.284], [-10.049, 8.204, 22.281], [-7.38, 7.535, 22.29], [-4.719, 6.872, 22.281], [-2.052, 6.207, 22.275], [0.617, 5.543, 22.266], [-6.719, 4.871, 22.278], [-4.054, 4.207, 22.274], [-1.384, 3.54, 22.266], [1.288, 2.871, 22.271], [-0.713, 0.87, 22.27], [-6.92, 9.085, 24.438], [-4.261, 8.422, 24.438], [-8.933, 7.078, 24.432], [-6.265, 6.41, 24.444], [-3.6, 5.755, 24.43], [-0.933, 5.087, 24.418], [1.742, 4.422, 24.401], [-5.611, 3.755, 24.428], [-2.929, 3.088, 24.413], [-0.26, 2.42, 24.412], [-9.592, 9.759, 24.418], [-11.603, 7.751, 24.417]]}, "structure_relaxed_in_r2scan": {"lattice_angstrom": [[4.002, 4.002, 0.0], [-12.007, 8.005, 0.0], [3.938, -3.559, 42.264]], "species": ["Os", "Os", "Os", "Os", "Os", "Os", "Os", "Os", "Os", "Os", "Os", "Os", "Os", "Os", "Os", "Os", "Os", "Os", "Os", "Os", "Os", "Os", "Os", "Os", "Be", "Te", "Te", "Te", "Te", "Te", "Be", "Be", "Be", "Te", "Te", "Te", "Te", "Te", "Be", "Be", "Be", "Be", "Be", "Te", "Te", "Te", "Te", "Te", "Be", "Be", "Be", "Be", "Be", "Te", "Te", "Te", "Te", "Te", "Be", "Be", "Be", "Be", "Be", "Te", "Te", "Te", "Te", "Te", "Be", "Be", "Be", "Be", "Be", "Te", "Te", "Te", "Te", "Te", "Be", "Be", "Be", "Be", "Be", "Te", "Te", "Te", "Te", "Te", "Be", "Be", "Be", "Be", "Be", "Te", "Te", "Te", "Te", "Te", "Be", "Be", "Be", "Be", "Be", "Te", "Te", "Te", "Te", "Te", "Os", "Os", "Os", "Os", "Os", "Os", "Os", "Os", "Os", "Os", "Os", "Os", "Os", "Os", "Os", "Os", "Os", "Os", "Os", "Os", "Os", "Os", "Os", "Os", "Os", "Os", "Os", "Os", "Os", "Os", "Os", "Os", "Os", "Os", "Os", "Os", "Os", "Os", "Os", "Os", "Os", "Os", "Os", "Os", "Os", "Os", "Os", "Os", "Os", "Os", "Os", "Os", "Os", "Os", "Os", "Os", "Os", "Os", "Os", "Os", "Os", "Os", "Os", "Os", "Os", "Os", "Os", "Os", "Os", "Os", "Os", "Os"], "cartesian_positions_angstrom": [[-7.295, 5.052, -15.736], [-1.982, 3.728, -15.747], [-7.967, 7.724, -15.737], [-2.646, 6.387, -15.725], [-4.635, 4.403, -15.726], [-5.987, 9.724, -15.736], [0.711, 3.059, -15.711], [-5.302, 7.056, -15.729], [0.032, 5.725, -15.71], [-8.65, 10.397, -15.719], [-10.663, 8.386, -15.68], [-1.302, 1.027, -15.693], [-2.166, 7.906, -13.693], [-0.86, 2.616, -13.694], [-7.539, 9.258, -13.667], [-1.493, 5.286, -13.668], [1.141, 4.596, -13.637], [-3.547, 3.262, -13.661], [-9.472, 7.241, -13.675], [1.767, 1.938, -13.627], [-6.866, 6.599, -13.648], [-4.136, 5.909, -13.63], [-4.836, 8.646, -13.649], [3.844, 3.922, -13.437], [-5.366, 7.239, -11.909], [-0.002, 5.768, -11.474], [0.125, 1.736, -11.439], [-8.313, 6.099, -11.478], [-7.954, 10.178, -11.23], [-4.066, 5.61, -10.966], [2.095, 2.031, -9.766], [-6.109, 10.097, -9.619], [-2.068, 5.932, -9.588], [-6.027, 7.997, -8.544], [1.981, 4.06, -8.551], [-1.948, 3.861, -8.486], [-5.991, 4.021, -8.492], [-9.98, 8.082, -8.377], [-3.973, 3.984, -7.095], [-4.003, 8.008, -7.105], [0.004, 3.999, -7.081], [3.918, 4.018, -7.064], [-7.928, 8.039, -7.024], [-0.003, 2.004, -5.64], [-7.999, 6.006, -5.659], [-7.999, 10.03, -5.634], [0.009, 5.997, -5.646], [-4.008, 6.004, -5.663], [-6.004, 10.006, -4.245], [-2.001, 6.004, -4.245], [-6.004, 6.004, -4.245], [2.001, 2.001, -4.245], [-2.001, 2.001, -4.245], [-10.006, 8.005, -2.83], [-2.001, 8.005, -2.83], [-6.004, 8.005, -2.83], [2.001, 4.002, -2.83], [-2.001, 4.002, -2.83], [-4.002, 8.005, -1.415], [0.0, 4.002, -1.415], [-4.002, 4.002, -1.415], [-8.005, 8.005, -1.415], [4.002, 4.002, -1.415], [-8.005, 6.004, 0.0], [0.0, 6.004, 0.0], [-4.002, 6.004, 0.0], [-8.005, 10.006, 0.0], [0.0, 2.001, 0.0], [-2.001, 6.004, 1.415], [2.001, 2.001, 1.415], [-2.001, 2.001, 1.415], [-6.004, 6.004, 1.415], [-6.004, 10.006, 1.415], [-2.001, 8.005, 2.83], [2.001, 4.002, 2.83], [-2.001, 4.002, 2.83], [-6.004, 8.005, 2.83], [-10.006, 8.005, 2.83], [0.0, 4.002, 4.245], [-8.005, 8.005, 4.245], [4.002, 4.002, 4.245], [-4.002, 4.002, 4.245], [-4.002, 8.005, 4.245], [-0.024, 6.01, 5.657], [-8.012, 10.016, 5.678], [-0.01, 2.012, 5.682], [-3.998, 6.017, 5.662], [-8.009, 6.009, 5.678], [-5.99, 6.038, 7.056], [-2.041, 2.022, 7.05], [-6.016, 10.027, 7.088], [1.999, 2.032, 7.091], [-2.01, 6.033, 7.08], [-10.007, 8.034, 8.505], [-2.073, 4.016, 8.49], [1.944, 4.08, 8.521], [-5.967, 4.06, 8.503], [-5.984, 7.999, 8.522], [-12.036, 8.09, 9.895], [-3.944, 8.034, 9.862], [-0.114, 4.077, 9.866], [-7.988, 8.018, 9.941], [-4.011, 4.047, 10.005], [-8.055, 10.071, 11.124], [-0.21, 6.016, 11.329], [-0.047, 2.174, 11.454], [-7.991, 5.94, 11.447], [-3.829, 6.106, 11.384], [-1.999, 6.154, 13.456], [-8.039, 10.155, 13.739], [-5.365, 9.506, 13.735], [1.287, 2.795, 13.741], [-0.692, 0.837, 13.764], [-6.709, 4.854, 13.737], [0.658, 5.505, 13.76], [-7.362, 7.481, 13.759], [-4.02, 4.171, 13.728], [-4.726, 6.823, 13.754], [-1.373, 3.45, 13.721], [-10.046, 8.166, 13.775], [-0.933, 5.045, 15.758], [-1.579, 7.684, 15.754], [-3.567, 5.705, 15.787], [-4.244, 8.372, 15.789], [-6.914, 9.034, 15.807], [-11.582, 7.7, 15.806], [1.755, 4.359, 15.808], [-9.575, 9.71, 15.8], [-8.921, 7.044, 15.798], [-6.252, 6.374, 15.806], [-0.24, 2.371, 15.799], [-2.906, 3.061, 15.784], [-8.038, 10.168, 17.954], [-5.369, 9.502, 17.943], [-10.04, 8.169, 17.954], [-7.375, 7.498, 17.952], [-4.701, 6.833, 17.926], [-2.037, 6.169, 17.919], [0.618, 5.498, 17.929], [-6.702, 4.83, 17.942], [-4.048, 4.166, 17.939], [-1.365, 3.508, 17.93], [1.298, 2.827, 17.946], [-0.704, 0.834, 17.943], [-6.909, 9.036, 20.115], [-4.244, 8.374, 20.105], [-8.915, 7.036, 20.116], [-6.247, 6.372, 20.108], [-3.579, 5.708, 20.104], [-0.917, 5.045, 20.102], [1.752, 4.374, 20.104], [-5.581, 3.701, 20.097], [-2.915, 3.041, 20.081], [-0.248, 2.375, 20.109], [-9.582, 9.71, 20.115], [-11.588, 7.708, 20.114], [-8.04, 10.169, 22.231], [-5.37, 9.498, 22.238], [-10.044, 8.168, 22.234], [-7.376, 7.497, 22.254], [-4.707, 6.837, 22.229], [-2.044, 6.17, 22.234], [0.626, 5.505, 22.231], [-6.71, 4.836, 22.242], [-4.041, 4.169, 22.238], [-1.377, 3.508, 22.227], [1.296, 2.833, 22.229], [-0.706, 0.834, 22.229], [-6.908, 9.046, 24.404], [-4.246, 8.372, 24.415], [-8.926, 7.025, 24.406], [-6.251, 6.367, 24.404], [-3.594, 5.709, 24.404], [-0.915, 5.041, 24.401], [1.754, 4.374, 24.389], [-5.585, 3.712, 24.399], [-2.91, 3.039, 24.392], [-0.246, 2.374, 24.391], [-9.579, 9.713, 24.395], [-11.59, 7.707, 24.397]]}}, {"contact_face": "(0001)", "contact_strains_percent": [1.3, -2.5], "area_angstrom2": 96.1, "formula": "Be48Os104Te54", "electron_barrier_eV": 2.39, "hole_barrier_eV": 0.02, "interface_energy_J_per_m2": 2.4, "rough_electron_barriers_at_the_semiconductors_upper_and_lower_faces_from_the_field_in_its_middle_eV": [2.64, 2.14], "k_mesh": [4, 2, 1], "largest_force_eV_per_angstrom": 0.106, "relaxation_settled": true, "thickest_mixed_layer_angstrom": 0.2, "contact_atoms": 104, "contact_atoms_over_3.6_angstrom_from_the_semiconductors": 72, "structure_from_the_learned_potential": {"lattice_angstrom": [[-8.005, 0.0, 0.0], [-4.002, -12.007, 0.0], [2.249, 2.452, 40.416]], "species": ["Os", "Os", "Os", "Os", "Os", "Os", "Os", "Os", "Os", "Os", "Os", "Os", "Os", "Os", "Os", "Os", "Os", "Os", "Os", "Os", "Os", "Os", "Os", "Os", "Os", "Os", "Os", "Os", "Os", "Os", "Be", "Be", "Te", "Te", "Te", "Te", "Te", "Te", "Be", "Be", "Be", "Be", "Te", "Te", "Te", "Te", "Te", "Te", "Be", "Be", "Be", "Be", "Be", "Be", "Te", "Te", "Te", "Te", "Te", "Te", "Be", "Be", "Be", "Be", "Be", "Be", "Te", "Te", "Te", "Te", "Te", "Te", "Be", "Be", "Be", "Be", "Be", "Be", "Te", "Te", "Te", "Te", "Te", "Te", "Be", "Be", "Be", "Be", "Be", "Be", "Te", "Te", "Te", "Te", "Te", "Te", "Be", "Be", "Be", "Be", "Be", "Be", "Te", "Te", "Te", "Te", "Te", "Te", "Be", "Be", "Be", "Be", "Be", "Be", "Te", "Te", "Te", "Te", "Te", "Te", "Be", "Be", "Be", "Te", "Te", "Te", "Te", "Te", "Te", "Be", "Be", "Os", "Os", "Os", "Os", "Os", "Os", "Os", "Os", "Os", "Os", "Os", "Os", "Os", "Os", "Be", "Os", "Os", "Os", "Os", "Os", "Os", "Os", "Os", "Os", "Os", "Os", "Os", "Os", "Os", "Os", "Os", "Os", "Os", "Os", "Os", "Os", "Os", "Os", "Os", "Os", "Os", "Os", "Os", "Os", "Os", "Os", "Os", "Os", "Os", "Os", "Os", "Os", "Os", "Os", "Os", "Os", "Os", "Os", "Os", "Os", "Os", "Os", "Os", "Os", "Os", "Os", "Os", "Os", "Os", "Os", "Os", "Os", "Os", "Os", "Os"], "cartesian_positions_angstrom": [[-8.963, -4.232, -15.894], [-7.64, -11.414, -15.874], [-4.929, -11.409, -15.879], [-2.293, -1.828, -15.885], [-6.291, -4.213, -15.888], [-6.306, -9.021, -15.881], [-4.956, -1.823, -15.869], [-7.632, -6.621, -15.87], [-3.629, -4.22, -15.872], [-7.622, -1.799, -15.867], [-4.957, -6.614, -15.867], [-8.956, -9.011, -15.858], [-2.286, -6.628, -15.857], [-3.62, -9.021, -15.849], [-10.299, -11.424, -15.824], [-2.268, -0.215, -13.82], [-6.287, -7.461, -13.813], [-2.287, -5.019, -13.802], [-0.953, -2.681, -13.785], [-6.297, -2.654, -13.777], [-7.628, -5.043, -13.785], [-4.981, -9.805, -13.779], [-4.956, -0.277, -13.759], [-4.958, -5.028, -13.767], [-10.31, -9.809, -13.75], [-3.632, -7.419, -13.753], [-8.95, -7.409, -13.738], [-3.633, -2.651, -13.742], [-7.642, -9.838, -13.712], [-7.613, -0.195, -13.579], [-2.106, -1.658, -12.054], [-7.401, -11.789, -11.907], [-3.694, -10.37, -11.537], [-7.731, -1.991, -11.496], [-4.12, -6.131, -11.392], [-8.079, -6.106, -11.372], [-4.246, -1.979, -11.127], [-7.715, -9.703, -11.016], [-2.083, -5.931, -9.974], [-9.787, -9.997, -9.747], [-6.076, -6.13, -9.751], [-2.17, -1.922, -9.668], [-6.049, -4.014, -8.585], [-10.051, -7.928, -8.502], [-2.021, -4.009, -8.501], [-5.962, -0.014, -8.509], [-5.934, -11.936, -8.494], [-5.988, -8.098, -8.449], [-4.102, -4.017, -7.113], [-7.97, -11.998, -7.112], [-7.975, -7.984, -7.078], [-11.948, -12.006, -7.094], [-7.953, -4.027, -7.094], [-4.041, -7.986, -7.036], [-8.014, -6.001, -5.648], [-7.994, -2.014, -5.667], [-4.002, -5.984, -5.643], [-4.008, -2.007, -5.676], [-8.006, -10.0, -5.657], [-3.994, -10.008, -5.643], [-6.004, -10.006, -4.245], [-6.004, -6.004, -4.245], [-10.006, -10.006, -4.245], [-2.001, -6.004, -4.245], [-2.001, -2.001, -4.245], [-6.004, -2.001, -4.245], [-6.004, -8.005, -2.83], [-6.004, -4.002, -2.83], [-10.006, -8.005, -2.83], [-2.001, -4.002, -2.83], [-2.001, 0.0, -2.83], [-6.004, 0.0, -2.83], [-4.002, -12.007, -1.415], [-4.002, -8.005, -1.415], [-8.005, -12.007, -1.415], [-8.005, -8.005, -1.415], [-8.005, -4.002, -1.415], [-4.002, -4.002, -1.415], [-4.002, -10.006, 0.0], [-4.002, -6.004, 0.0], [-8.005, -10.006, 0.0], [-8.005, -6.004, 0.0], [-8.005, -2.001, 0.0], [-4.002, -2.001, 0.0], [-6.004, -2.001, 1.415], [-10.006, -10.006, 1.415], [-2.001, -2.001, 1.415], [-6.004, -10.006, 1.415], [-6.004, -6.004, 1.415], [-2.001, -6.004, 1.415], [-6.004, 0.0, 2.83], [-10.006, -8.005, 2.83], [-2.001, 0.0, 2.83], [-6.004, -8.005, 2.83], [-6.004, -4.002, 2.83], [-2.001, -4.002, 2.83], [-4.002, -4.002, 4.245], [-8.005, -12.007, 4.245], [-8.005, -4.002, 4.245], [-4.002, -12.007, 4.245], [-4.002, -8.005, 4.245], [-8.005, -8.005, 4.245], [-4.015, -2.011, 5.646], [-8.002, -9.998, 5.651], [-8.015, -2.004, 5.657], [-3.994, -10.007, 5.669], [-4.008, -6.003, 5.641], [-7.99, -6.002, 5.623], [-1.994, -6.0, 7.04], [-9.989, -9.97, 7.125], [-6.004, -9.988, 7.112], [-6.004, -6.018, 7.092], [-6.012, -2.042, 7.1], [-2.024, -2.013, 7.096], [-9.837, -7.936, 8.476], [-9.943, -12.055, 8.524], [-2.199, -0.008, 8.481], [-6.076, -7.981, 8.55], [-1.886, -4.037, 8.501], [-6.155, -4.042, 8.524], [-4.102, -11.806, 9.428], [-3.929, -7.929, 9.56], [-4.019, -3.977, 9.39], [-3.765, -9.912, 10.938], [-3.969, -2.53, 11.342], [-3.98, -6.367, 11.593], [-8.029, -1.271, 11.512], [-8.02, -10.399, 11.473], [-8.042, -5.764, 11.545], [-5.425, -0.714, 11.724], [-5.598, -8.883, 11.934], [-5.372, -7.346, 13.677], [-4.017, -9.817, 13.668], [-8.026, -12.143, 13.662], [-5.359, -2.659, 13.704], [-8.056, -7.358, 13.7], [-6.702, -0.24, 13.689], [-2.684, -7.387, 13.718], [-9.371, -9.696, 13.71], [-6.708, -4.95, 13.718], [-6.719, -9.769, 13.725], [-9.37, -4.96, 13.715], [-2.709, -2.607, 13.715], [-8.051, -2.609, 13.758], [-1.372, -0.241, 13.718], [-4.045, -4.923, 13.926], [-5.365, -8.962, 15.81], [-9.371, -11.361, 15.787], [-9.383, -6.564, 15.803], [-6.7, -6.564, 15.807], [-4.043, -1.774, 15.801], [-6.7, -1.769, 15.813], [-10.726, -8.97, 15.828], [-8.042, -4.186, 15.823], [-4.04, -11.37, 15.801], [-8.05, -8.963, 15.832], [-6.704, -11.371, 15.83], [-1.377, -1.763, 15.823], [-2.717, -4.16, 15.86], [-4.038, -6.558, 15.858], [-5.363, -4.166, 15.873], [-9.38, -9.778, 18.01], [-4.043, -9.781, 18.019], [-6.705, -0.164, 18.005], [-6.705, -9.774, 18.01], [-1.369, -0.164, 18.014], [-8.041, -2.575, 18.004], [-4.042, -0.171, 18.006], [-2.707, -2.568, 18.018], [-9.377, -4.976, 18.023], [-5.374, -2.567, 18.019], [-4.038, -4.98, 18.02], [-2.704, -7.375, 18.019], [-6.709, -4.98, 18.024], [-5.376, -7.377, 18.015], [-8.042, -7.37, 18.014], [-9.378, -11.364, 20.179], [-4.039, -11.367, 20.185], [-6.711, -1.757, 20.18], [-6.711, -11.364, 20.182], [-1.372, -1.759, 20.179], [-8.044, -4.161, 20.186], [-4.042, -1.756, 20.18], [-2.706, -4.162, 20.19], [-9.377, -6.565, 20.188], [-5.376, -4.163, 20.188], [-4.042, -6.567, 20.191], [-10.711, -8.966, 20.184], [-6.711, -6.566, 20.186], [-5.376, -8.967, 20.186], [-8.044, -8.964, 20.182], [-9.371, -9.772, 22.359], [-4.039, -9.772, 22.359], [-6.706, -0.169, 22.355], [-6.714, -9.774, 22.355], [-1.376, -0.173, 22.352], [-8.047, -2.576, 22.345], [-4.042, -0.164, 22.351], [-2.707, -2.572, 22.347], [-9.376, -4.975, 22.359], [-5.376, -2.576, 22.344], [-4.042, -4.973, 22.348], [-2.707, -7.376, 22.357], [-6.712, -4.975, 22.352], [-5.38, -7.378, 22.353], [-8.042, -7.38, 22.363]]}, "structure_relaxed_in_r2scan": {"lattice_angstrom": [[-8.005, 0.0, 0.0], [-4.002, -12.007, 0.0], [2.278, 2.461, 40.362]], "species": ["Os", "Os", "Os", "Os", "Os", "Os", "Os", "Os", "Os", "Os", "Os", "Os", "Os", "Os", "Os", "Os", "Os", "Os", "Os", "Os", "Os", "Os", "Os", "Os", "Os", "Os", "Os", "Os", "Os", "Os", "Be", "Be", "Te", "Te", "Te", "Te", "Te", "Te", "Be", "Be", "Be", "Be", "Te", "Te", "Te", "Te", "Te", "Te", "Be", "Be", "Be", "Be", "Be", "Be", "Te", "Te", "Te", "Te", "Te", "Te", "Be", "Be", "Be", "Be", "Be", "Be", "Te", "Te", "Te", "Te", "Te", "Te", "Be", "Be", "Be", "Be", "Be", "Be", "Te", "Te", "Te", "Te", "Te", "Te", "Be", "Be", "Be", "Be", "Be", "Be", "Te", "Te", "Te", "Te", "Te", "Te", "Be", "Be", "Be", "Be", "Be", "Be", "Te", "Te", "Te", "Te", "Te", "Te", "Be", "Be", "Be", "Be", "Be", "Be", "Te", "Te", "Te", "Te", "Te", "Te", "Be", "Be", "Be", "Te", "Te", "Te", "Te", "Te", "Te", "Be", "Be", "Os", "Os", "Os", "Os", "Os", "Os", "Os", "Os", "Os", "Os", "Os", "Os", "Os", "Os", "Be", "Os", "Os", "Os", "Os", "Os", "Os", "Os", "Os", "Os", "Os", "Os", "Os", "Os", "Os", "Os", "Os", "Os", "Os", "Os", "Os", "Os", "Os", "Os", "Os", "Os", "Os", "Os", "Os", "Os", "Os", "Os", "Os", "Os", "Os", "Os", "Os", "Os", "Os", "Os", "Os", "Os", "Os", "Os", "Os", "Os", "Os", "Os", "Os", "Os", "Os", "Os", "Os", "Os", "Os", "Os", "Os", "Os", "Os", "Os", "Os"], "cartesian_positions_angstrom": [[-8.996, -4.222, -15.855], [-7.657, -11.409, -15.837], [-4.958, -11.416, -15.858], [-2.307, -1.816, -15.87], [-6.314, -4.207, -15.846], [-6.324, -9.021, -15.829], [-4.984, -1.807, -15.826], [-7.651, -6.612, -15.823], [-3.651, -4.226, -15.842], [-7.644, -1.804, -15.851], [-4.992, -6.617, -15.816], [-8.98, -9.017, -15.836], [-2.315, -6.621, -15.82], [-3.643, -9.021, -15.832], [-10.32, -11.419, -15.798], [-2.29, -0.244, -13.802], [-6.328, -7.451, -13.76], [-2.325, -5.04, -13.766], [-0.984, -2.67, -13.775], [-6.317, -2.642, -13.757], [-7.66, -5.05, -13.763], [-4.991, -9.833, -13.768], [-4.97, -0.292, -13.71], [-4.98, -5.034, -13.757], [-10.33, -9.828, -13.737], [-3.66, -7.435, -13.734], [-8.972, -7.433, -13.745], [-3.654, -2.647, -13.747], [-7.672, -9.842, -13.687], [-7.645, -0.213, -13.53], [-2.19, -1.66, -12.035], [-7.356, -11.752, -11.904], [-3.692, -10.364, -11.518], [-7.857, -2.037, -11.429], [-3.952, -6.07, -11.426], [-7.952, -6.229, -11.403], [-4.41, -1.912, -11.221], [-7.738, -9.735, -10.948], [-1.96, -5.98, -9.929], [-9.803, -9.997, -9.713], [-5.984, -6.092, -9.762], [-2.06, -1.896, -9.698], [-6.027, -4.006, -8.598], [-10.043, -7.943, -8.483], [-1.996, -4.0, -8.544], [-5.972, -0.018, -8.501], [-5.934, -11.938, -8.468], [-5.963, -8.072, -8.479], [-4.077, -4.014, -7.114], [-7.974, -12.001, -7.1], [-7.959, -7.989, -7.076], [-11.952, -12.008, -7.069], [-7.945, -4.017, -7.094], [-4.031, -7.99, -7.025], [-8.01, -5.998, -5.666], [-7.989, -2.017, -5.671], [-4.002, -5.982, -5.658], [-4.005, -2.011, -5.686], [-8.0, -10.0, -5.668], [-3.994, -10.006, -5.649], [-6.004, -10.006, -4.245], [-6.004, -6.004, -4.245], [-10.006, -10.006, -4.245], [-2.001, -6.004, -4.245], [-2.001, -2.001, -4.245], [-6.004, -2.001, -4.245], [-6.004, -8.005, -2.83], [-6.004, -4.002, -2.83], [-10.006, -8.005, -2.83], [-2.001, -4.002, -2.83], [-2.001, 0.0, -2.83], [-6.004, 0.0, -2.83], [-4.002, -12.007, -1.415], [-4.002, -8.005, -1.415], [-8.005, -12.007, -1.415], [-8.005, -8.005, -1.415], [-8.005, -4.002, -1.415], [-4.002, -4.002, -1.415], [-4.002, -10.006, 0.0], [-4.002, -6.004, 0.0], [-8.005, -10.006, 0.0], [-8.005, -6.004, 0.0], [-8.005, -2.001, 0.0], [-4.002, -2.001, 0.0], [-6.004, -2.001, 1.415], [-10.006, -10.006, 1.415], [-2.001, -2.001, 1.415], [-6.004, -10.006, 1.415], [-6.004, -6.004, 1.415], [-2.001, -6.004, 1.415], [-6.004, 0.0, 2.83], [-10.006, -8.005, 2.83], [-2.001, 0.0, 2.83], [-6.004, -8.005, 2.83], [-6.004, -4.002, 2.83], [-2.001, -4.002, 2.83], [-4.002, -4.002, 4.245], [-8.005, -12.007, 4.245], [-8.005, -4.002, 4.245], [-4.002, -12.007, 4.245], [-4.002, -8.005, 4.245], [-8.005, -8.005, 4.245], [-4.017, -2.011, 5.645], [-8.002, -9.999, 5.65], [-8.015, -2.002, 5.655], [-3.997, -10.003, 5.67], [-4.006, -6.003, 5.643], [-7.992, -6.002, 5.625], [-1.992, -6.016, 7.023], [-9.99, -9.989, 7.094], [-6.008, -10.008, 7.09], [-6.002, -6.023, 7.063], [-6.014, -2.038, 7.075], [-2.022, -2.021, 7.068], [-9.818, -7.952, 8.461], [-9.949, -12.047, 8.505], [-2.198, -0.021, 8.469], [-6.063, -7.988, 8.527], [-1.879, -4.043, 8.489], [-6.158, -4.043, 8.508], [-4.1, -11.808, 9.396], [-3.913, -7.998, 9.473], [-4.017, -4.018, 9.318], [-3.782, -9.931, 10.946], [-3.957, -2.665, 11.366], [-3.953, -6.49, 11.583], [-8.065, -1.262, 11.548], [-7.997, -10.452, 11.519], [-8.031, -5.725, 11.571], [-5.439, -0.905, 11.85], [-5.629, -8.836, 11.921], [-5.362, -7.353, 13.715], [-4.019, -9.783, 13.685], [-8.039, -12.146, 13.686], [-5.346, -2.633, 13.73], [-8.044, -7.331, 13.723], [-6.705, -0.246, 13.736], [-2.695, -7.38, 13.752], [-9.355, -9.709, 13.746], [-6.713, -4.957, 13.767], [-6.721, -9.762, 13.756], [-9.357, -4.958, 13.768], [-2.703, -2.611, 13.749], [-8.051, -2.61, 13.784], [-1.36, -0.242, 13.746], [-4.058, -4.937, 13.929], [-5.364, -8.951, 15.832], [-9.372, -11.348, 15.814], [-9.381, -6.554, 15.838], [-6.691, -6.549, 15.837], [-4.037, -1.773, 15.826], [-6.696, -1.759, 15.835], [-10.715, -8.962, 15.846], [-8.037, -4.172, 15.865], [-4.043, -11.345, 15.824], [-8.043, -8.94, 15.852], [-6.7, -11.361, 15.846], [-1.372, -1.747, 15.847], [-2.719, -4.156, 15.887], [-4.029, -6.556, 15.88], [-5.355, -4.155, 15.902], [-9.378, -9.769, 18.0], [-4.04, -9.77, 18.0], [-6.706, -0.162, 17.99], [-6.7, -9.773, 17.987], [-1.369, -0.156, 18.001], [-8.038, -2.572, 17.995], [-4.041, -0.164, 17.985], [-2.702, -2.567, 18.015], [-9.376, -4.973, 18.018], [-5.374, -2.565, 18.014], [-4.037, -4.974, 18.01], [-2.698, -7.375, 18.016], [-6.707, -4.968, 18.02], [-5.376, -7.376, 18.014], [-8.039, -7.368, 17.993], [-9.375, -11.335, 20.168], [-4.038, -11.34, 20.19], [-6.706, -1.732, 20.178], [-6.706, -11.34, 20.186], [-1.371, -1.731, 20.174], [-8.041, -4.141, 20.185], [-4.038, -1.735, 20.173], [-2.704, -4.135, 20.185], [-9.373, -6.543, 20.174], [-5.374, -4.135, 20.186], [-4.037, -6.542, 20.188], [-10.705, -8.94, 20.183], [-6.709, -6.539, 20.17], [-5.375, -8.944, 20.18], [-8.04, -8.936, 20.184], [-9.363, -9.774, 22.37], [-4.037, -9.764, 22.358], [-6.7, -0.168, 22.358], [-6.704, -9.766, 22.365], [-1.373, -0.171, 22.369], [-8.043, -2.576, 22.362], [-4.035, -0.165, 22.356], [-2.707, -2.574, 22.365], [-9.375, -4.967, 22.375], [-5.37, -2.566, 22.366], [-4.036, -4.978, 22.353], [-2.708, -7.364, 22.374], [-6.711, -4.97, 22.371], [-5.372, -7.37, 22.372], [-8.035, -7.376, 22.376]]}}, {"contact_face": "(10-10)", "contact_strains_percent": [3.4, -1.7], "area_angstrom2": 48.1, "formula": "Be23Os47Te27", "electron_barrier_eV": 2.33, "hole_barrier_eV": 0.08, "interface_energy_J_per_m2": 2.46, "rough_electron_barriers_at_the_semiconductors_upper_and_lower_faces_from_the_field_in_its_middle_eV": [2.21, 2.44], "k_mesh": [6, 4, 1], "largest_force_eV_per_angstrom": 0.078, "relaxation_settled": true, "thickest_mixed_layer_angstrom": 0.4, "contact_atoms": 47, "contact_atoms_over_3.6_angstrom_from_the_semiconductors": 30, "structure_from_the_learned_potential": {"lattice_angstrom": [[4.002, 4.002, 0.0], [-8.005, 4.002, 0.0], [-1.646, 1.768, 39.409]], "species": ["Os", "Os", "Os", "Os", "Os", "Os", "Os", "Os", "Os", "Os", "Os", "Os", "Be", "Os", "Os", "Os", "Be", "Te", "Te", "Te", "Be", "Te", "Te", "Te", "Be", "Be", "Be", "Te", "Te", "Te", "Be", "Be", "Be", "Te", "Te", "Te", "Be", "Be", "Be", "Te", "Te", "Te", "Be", "Be", "Be", "Te", "Te", "Te", "Be", "Be", "Be", "Te", "Te", "Te", "Be", "Be", "Be", "Te", "Te", "Te", "Be", "Be", "Te", "Te", "Te", "Os", "Os", "Os", "Os", "Os", "Os", "Os", "Os", "Os", "Os", "Os", "Os", "Os", "Os", "Os", "Os", "Os", "Os", "Os", "Os", "Os", "Os", "Os", "Os", "Os", "Os", "Os", "Os", "Os", "Os", "Os", "Os"], "cartesian_positions_angstrom": [[-2.359, 2.193, -16.637], [-3.331, 7.212, -16.624], [-5.333, 5.183, -16.595], [-0.359, 4.219, -16.598], [0.144, 1.706, -15.908], [2.162, 3.712, -15.876], [-2.848, 4.723, -15.803], [-4.831, 2.684, -15.79], [-1.388, 3.142, -14.334], [-6.397, 4.174, -14.299], [-4.299, 6.336, -14.277], [0.77, 5.221, -14.204], [-0.855, 0.717, -13.849], [1.139, 2.513, -13.609], [-3.889, 3.777, -13.5], [-1.794, 5.648, -13.422], [-0.393, 3.938, -12.411], [-3.851, 5.787, -11.752], [-3.815, 2.061, -11.55], [0.018, 1.935, -11.207], [1.635, 2.01, -9.386], [-5.971, 3.869, -8.516], [-2.001, 4.046, -8.561], [2.012, 4.128, -8.485], [-3.925, 4.004, -7.12], [-0.062, 4.023, -7.124], [-3.982, 7.989, -7.084], [-4.004, 5.997, -5.646], [0.002, 2.006, -5.655], [0.002, 6.009, -5.644], [-2.001, 2.001, -4.245], [-2.001, 6.004, -4.245], [2.001, 2.001, -4.245], [-2.001, 4.002, -2.83], [-6.004, 4.002, -2.83], [2.001, 4.002, -2.83], [0.0, 0.0, -1.415], [0.0, 4.002, -1.415], [-4.002, 4.002, -1.415], [0.0, 2.001, 0.0], [0.0, 6.004, 0.0], [-4.002, 6.004, 0.0], [-2.001, 6.004, 1.415], [2.001, 2.001, 1.415], [-2.001, 2.001, 1.415], [-6.004, 4.002, 2.83], [2.001, 4.002, 2.83], [-2.001, 4.002, 2.83], [0.0, 4.002, 4.245], [-4.002, 4.002, 4.245], [0.0, 0.0, 4.245], [0.002, 6.003, 5.654], [-4.006, 6.002, 5.655], [-0.001, 2.0, 5.662], [-2.004, 6.003, 7.083], [-2.0, 2.078, 7.082], [-6.009, 5.922, 7.084], [2.0, 3.998, 8.473], [-2.113, 4.047, 8.527], [-5.897, 3.951, 8.535], [-0.09, 3.967, 9.667], [-7.924, 4.064, 9.666], [-0.005, 2.01, 11.12], [-0.018, 5.955, 11.586], [-3.958, 6.019, 11.595], [-3.982, 3.978, 13.334], [-1.982, 5.978, 13.342], [-0.951, 1.036, 13.416], [0.99, 2.904, 13.42], [0.534, 5.451, 14.128], [-4.494, 6.503, 14.138], [-6.478, 4.465, 14.159], [-1.484, 3.486, 14.158], [-4.971, 2.961, 15.679], [-3.002, 4.983, 15.681], [2.018, 3.973, 15.703], [0.015, 1.97, 15.697], [-2.478, 2.481, 16.467], [-5.493, 5.465, 16.468], [-0.494, 4.468, 16.466], [-3.476, 7.48, 16.47], [-3.987, 3.973, 18.066], [1.014, 2.969, 18.072], [-1.986, 5.975, 18.06], [-0.982, 0.973, 18.077], [-1.484, 3.478, 18.842], [-4.486, 6.473, 18.845], [0.511, 5.47, 18.832], [-6.486, 4.473, 18.849], [-2.986, 4.976, 20.43], [2.011, 3.965, 20.428], [-4.994, 2.967, 20.423], [0.021, 1.979, 20.422], [-0.483, 4.476, 21.218], [-3.487, 7.478, 21.2], [-2.491, 2.464, 21.178], [-5.49, 5.471, 21.204]]}, "structure_relaxed_in_r2scan": {"lattice_angstrom": [[4.002, 4.002, 0.0], [-8.005, 4.002, 0.0], [-1.627, 1.768, 39.403]], "species": ["Os", "Os", "Os", "Os", "Os", "Os", "Os", "Os", "Os", "Os", "Os", "Os", "Be", "Os", "Os", "Os", "Be", "Te", "Te", "Te", "Be", "Te", "Te", "Te", "Be", "Be", "Be", "Te", "Te", "Te", "Be", "Be", "Be", "Te", "Te", "Te", "Be", "Be", "Be", "Te", "Te", "Te", "Be", "Be", "Be", "Te", "Te", "Te", "Be", "Be", "Be", "Te", "Te", "Te", "Be", "Be", "Be", "Te", "Te", "Te", "Be", "Be", "Te", "Te", "Te", "Os", "Os", "Os", "Os", "Os", "Os", "Os", "Os", "Os", "Os", "Os", "Os", "Os", "Os", "Os", "Os", "Os", "Os", "Os", "Os", "Os", "Os", "Os", "Os", "Os", "Os", "Os", "Os", "Os", "Os", "Os", "Os"], "cartesian_positions_angstrom": [[-2.383, 2.2, -16.64], [-3.344, 7.221, -16.622], [-5.359, 5.181, -16.59], [-0.383, 4.228, -16.592], [0.096, 1.701, -15.935], [2.167, 3.741, -15.875], [-2.879, 4.738, -15.827], [-4.842, 2.696, -15.792], [-1.417, 3.193, -14.359], [-6.39, 4.18, -14.31], [-4.319, 6.322, -14.292], [0.733, 5.238, -14.21], [-0.829, 0.758, -13.85], [1.057, 2.545, -13.696], [-3.866, 3.796, -13.48], [-1.806, 5.674, -13.428], [-0.453, 3.891, -12.396], [-3.865, 5.834, -11.758], [-3.789, 2.018, -11.572], [0.035, 1.888, -11.242], [1.682, 1.995, -9.475], [-5.96, 3.877, -8.486], [-1.999, 4.052, -8.52], [2.022, 4.092, -8.461], [-3.938, 4.002, -7.094], [-0.039, 4.014, -7.103], [-3.977, 7.989, -7.071], [-4.001, 6.001, -5.643], [0.002, 1.999, -5.653], [0.004, 6.007, -5.644], [-2.001, 2.001, -4.245], [-2.001, 6.004, -4.245], [2.001, 2.001, -4.245], [-2.001, 4.002, -2.83], [-6.004, 4.002, -2.83], [2.001, 4.002, -2.83], [0.0, 0.0, -1.415], [0.0, 4.002, -1.415], [-4.002, 4.002, -1.415], [0.0, 2.001, 0.0], [0.0, 6.004, 0.0], [-4.002, 6.004, 0.0], [-2.001, 6.004, 1.415], [2.001, 2.001, 1.415], [-2.001, 2.001, 1.415], [-6.004, 4.002, 2.83], [2.001, 4.002, 2.83], [-2.001, 4.002, 2.83], [0.0, 4.002, 4.245], [-4.002, 4.002, 4.245], [0.0, 0.0, 4.245], [0.006, 6.007, 5.662], [-4.007, 5.997, 5.662], [-0.0, 2.0, 5.665], [-1.999, 5.998, 7.076], [-1.995, 2.078, 7.075], [-6.009, 5.915, 7.072], [2.003, 3.993, 8.467], [-2.097, 4.043, 8.536], [-5.902, 3.949, 8.533], [-0.068, 3.952, 9.667], [-7.931, 4.034, 9.661], [0.001, 1.986, 11.156], [-0.024, 5.963, 11.558], [-3.959, 6.007, 11.56], [-3.987, 3.982, 13.317], [-1.99, 5.983, 13.325], [-0.963, 1.044, 13.445], [0.985, 2.912, 13.443], [0.516, 5.468, 14.111], [-4.493, 6.499, 14.114], [-6.486, 4.454, 14.153], [-1.492, 3.506, 14.15], [-4.963, 2.976, 15.677], [-3.011, 4.987, 15.673], [2.013, 3.982, 15.69], [0.014, 1.98, 15.696], [-2.473, 2.498, 16.441], [-5.501, 5.468, 16.44], [-0.505, 4.48, 16.44], [-3.469, 7.483, 16.44], [-3.991, 3.979, 18.056], [1.013, 2.978, 18.067], [-1.994, 5.98, 18.057], [-0.99, 0.974, 18.065], [-1.488, 3.482, 18.826], [-4.49, 6.48, 18.832], [0.508, 5.475, 18.812], [-6.492, 4.478, 18.832], [-2.982, 4.985, 20.423], [2.009, 3.972, 20.419], [-4.993, 2.98, 20.408], [0.021, 1.987, 20.412], [-0.48, 4.487, 21.206], [-3.487, 7.49, 21.186], [-2.498, 2.464, 21.157], [-5.49, 5.479, 21.184]]}}], "notes_on_the_results": {"notes": ["in cells 1, 2 and 3 the two interfaces together are rich in the semiconductor's anions, as the search could choose among a face's endings and add atoms; a real contact with fewer to draw on could have another barrier", "at hole barriers under 0.00 eV the Fermi level is inside r²SCAN's own valence band, whose holes may hold the barrier up", "the search could add or remove atoms at the chemical potentials given, as if from a reservoir, and the interface energy includes what that gained; had the two crystals been their only source, with pure elements left over, the same cells would give 2.66 J/m², or less if those elements reacted in turn"]}, "run_times": ["structure search with the learned potential PET-MAD, 5 runs (97 to 212 atoms): 314 to 940 s each on 16 vCPUs (AMD EPYC, Intel Xeon).", "r²SCAN relaxation in our DFT code, 2 runs (97 to 180 atoms): 170 to 549 s each on 16 vCPUs (AMD EPYC).", "r²SCAN single point in our DFT code (180 atoms): 492 s on 60 vCPUs (AMD EPYC).", "r²SCAN relaxation in our DFT code (206 atoms): 422 s on 60 vCPUs (AMD EPYC).", "r²SCAN single point in our DFT code (206 atoms): 185 s on 60 vCPUs (AMD EPYC).", "r²SCAN single point in our DFT code (97 atoms): 366 s on 16 vCPUs (AMD EPYC)."]}